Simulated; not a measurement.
{"formula": "K3AuBi2", "space_group": "C2/c", "property": "Bader charges", "method": {"name": "r²SCAN+rVV10, with Bader's analysis of the density", "program": "our DFT code", "known_error": "In our tests on over 100 crystals, our DFT code's and VASP's mean charges of an element differed by 0.01 e in the median, and by about 0.3 e at most, in perchlorates, where our DFT code's match a calculation with all the electrons."}, "notes": ["A Bader charge is not an oxidation state: in a salt it's usually smaller, and in an alloy it also counts how the atoms share the space.", "Our own script averages the atoms' charges, and gives any maximum of the density on a bond between two like atoms of a non-metal or metalloid to those atoms.", "The values leave out spin–orbit coupling."], "caution": "The crystal's structure or ground state is in some doubt; see the notes after the results.", "values": {"mean_charges_e": {"K": 0.75, "Au": -0.8, "Bi": -0.73}, "mean_basin_volumes_Å3": {"K": 23.5, "Au": 38.5, "Bi": 52.0}}, "structure": {"cell": {"a": 11.623, "b": 6.956, "c": 11.759, "beta": 116.36}, "sites": [["K", "4e", 0, 0.2034, 0.25], ["K", "8f", 0.1928, 0.1016, 0.0715], ["Au", "4e", 0, 0.685, 0.25], ["Bi", "8f", 0.1098, 0.3699, 0.5887]], "relaxed_in": "r²SCAN+rVV10", "starting_structure": "a calculated one from the Alexandria database"}, "ground_state": {"method": "r²SCAN+rVV10", "program": "our DFT code", "energy_above_hull_meV_per_atom": 45, "magnetic_order": "none"}, "notes_on_the_results": {"notes": ["The remaining notes are on the crystal's structure and ground state.", "Spin–orbit coupling narrows the gap in r²SCAN+rVV10 little, if at all. In our tests on such compounds of Pb, Bi or Po, that gap was typically 20 to 30% narrower than HSE06's, which may itself be too wide."]}, "run_times": {"this_property": ["Our DFT code, r²SCAN+rVV10 single point with Bader charges (12 atoms, 96 k-points): 21 s on 16 vCPUs (Intel Xeon)."]}}